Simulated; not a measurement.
{"formula": "CaRhTeO6", "space_group": "P-31c", "property": "magnetic ordering temperature, exchange couplings and magnons", "method": {"name": "r²SCAN fit to collinear orders' energies, with a classical Monte Carlo", "program": "The DFT code and UppASD 6.0.2", "known_error": "On insulators in our tests, it came within a quarter of the measured ordering temperature for 8 of 17, and was mostly too high."}, "notes": ["These values belong to the calculated collinear order, which may well not be the real one, and another order would have others.", "The couplings are from the energies of collinear orders, with the relaxed crystal held. 10 runs were made, in cells of up to 36 atoms. The k-meshes have 48 to 108 points. The order's distortion, which is averaged out of the structure, is left out of these runs too. It lowers the calculated order, so the model can understate that order's stability and its ordering temperature.", "The Curie–Weiss temperature is much rougher than an ordering temperature, and can have the wrong sign where couplings compete.", "With the same couplings, quantum spins S would have mean-field and Curie–Weiss temperatures (S + 1)/S times as large as these classical ones.", "The values leave out spin–orbit coupling.", "The remaining notes are on the crystal's structure and ground state.", "The magnetic orders were compared without spin–orbit coupling, which is strong on Rh, and can change which is lowest.", "r²SCAN can choose the wrong magnetic order, or give one to a crystal that really has none."], "caution": "Some of these results are doubtful; see the notes after them.", "structure": {"cell": {"a": 5.178, "c": 10.044}, "sites": [["Ca", "2b", 0, 0, 0], ["Rh", "2c", "1/3", "2/3", 0.25], ["Te", "2d", "2/3", "1/3", 0.25], ["O", "12i", 0.0073, 0.3696, 0.6433]], "relaxed_in": "r²SCAN", "starting_structure": "a calculated one from the Alexandria database"}, "values": {"curie_temperature_K": null}, "ground_state": {"method": "r²SCAN", "program": "dft", "energy_above_hull_meV_per_atom": 16, "magnetic_order": "ferromagnetic", "kind_of_order_is_decided_in_this_method": false}, "notes_on_the_results": {"notes": ["The fit is too poor for any of the figures below to be given as a value. Such a misfit comes from couplings of more than two spins, from orbitals that are filled differently in different orders, or from longer couplings than could be fitted.", "They are fitted to E = −Σ J e·e over pairs of unit vectors, so a positive J favours parallel spins. There are 3 couplings, out to 7.8 Å, which take in those of longer bonds. Of the couplings, 1 is too small to tell from none, and taken as none. The fit misses the energies by 2.8 meV per spin, where those energies span 37 meV per spin. The spins are Rh 1.0 μB, by the orders' net moments.", "The chief couplings in meV, each with the first atom's number of such neighbours: Rh–Rh +6.41 (6 at 5.18 Å), +1.45 (6 at 5.84 Å).", "All of one atom's couplings add up to: Rh +47.2 meV.", "In the model this order is stable against every small turn, so no spiral, canting or other order lies lower.", "In a classical Monte Carlo (UppASD) it orders at 136 K, against 182 K in mean field. The Curie–Weiss temperature is +182 K for these classical spins.", "Magnons, by UppASD's linear spin-wave theory without anisotropy: their band is 132 meV wide, and the stiffness D of ħω = Dq² is 407 meV Å², the geometric mean of three principal values that run from 220 to 550. That is an exchange stiffness A of 1.4 pJ/m.", "The remaining notes are on the crystal's structure and ground state.", "The magnetic order is undecided, since the lowest states are too close to rank with confidence.", "The gap depends on the order: in r²SCAN and on the same k-points, another state, with opposed spins and no net moment, has a gap that is 0.12 eV wider.", "A distortion to a lower symmetry strains the crystal by up to 1.3% and shifts atoms by up to 0.05 Å, which is averaged out in the structure that is given.", "Without a U, the gap in r²SCAN of a compound with moments on an open d shell can be several times too narrow."]}, "run_times": {"this_property": ["r²SCAN single point, 2 runs (18 atoms, 108 k-points, spin-polarised): 19 to 34 s each on 4 vCPUs (AMD EPYC).", "r²SCAN single point, 8 runs (36 atoms, spin-polarised): from 12 s (48 k-points) to 56 s (54 k-points) on 16 vCPUs (AMD EPYC), summing to 3.4 min.", "UppASD, classical Heisenberg Monte Carlo temperature scan with the model's ground state and spin waves (2 spins and 12 couplings per cell, supercells of some thousands of spins): 34 s on 16 vCPUs (AMD EPYC).", "Together these used 66 vCPU-minutes."]}}